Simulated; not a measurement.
{"formula": "NaScIn2F6", "space_group": "R3m", "property": "band gap", "method": {"name": "HSE06, without phonons or spin–orbit coupling, but for the values that name the coupling", "program": "dft"}, "notes": ["Coordinates of k are in the reciprocal axes of the conventional cell."], "structure": {"cell": {"a": 6.123, "c": 14.894}, "sites": [["Na", "3a", 0, 0, 0], ["Sc", "3a", 0, 0, 0.4951], ["In", "3a", 0, 0, 0.2701], ["In", "3a", 0, 0, 0.7691], ["F", "9b", 0.165, 0.835, 0.5622], ["F", "9b", 0.1868, 0.8132, 0.0727]], "relaxed_in": "r²SCAN", "starting_structure": "a calculated one from the Alexandria database"}, "values": {"band_gap_eV": 4.11, "gap_type": "direct", "valence_top_at": "zone-boundary point k = (0, 0.5, 1)", "conduction_bottom_at": "zone-boundary point k = (0, 0.5, 1)", "least_direct_gap_eV": 4.11, "band_gap_with_spin_orbit_eV": 4.1}, "ground_state": {"method": "r²SCAN", "program": "dft", "energy_above_hull_meV_per_atom": 60, "band_gap_eV": 3.53, "magnetic_order": "none"}, "notes_on_the_results": {"notes": ["The gap with spin–orbit coupling is HSE06's, less the 0.01 eV that the coupling takes from the gap in r²SCAN on this structure.", "The remaining notes are on the crystal's structure and ground state.", "The crystal's relaxation began in space group R3 with 10 atoms in the primitive cell, and ended within 0.03 Å of the higher symmetry of space group R3m."], "on_the_method": {"known_error": "In our tests on ten ionic halides to which it gave 4 to 6 eV, HSE06 was 1.1 to 2.6 eV narrower than the measured band gap."}}, "run_times": {"this_property": ["HSE06 single point with band energies (10 atoms, 3×3×3 k-mesh, bands at 3 k-points): 21 s on 16 vCPUs (Intel Xeon).", "r²SCAN+SOC single point with band energies (10 atoms, 4×4×4 k-mesh, with a search for the band edges over many further k-points): 28 s on 16 vCPUs (Intel Xeon).", "Together these used 13 vCPU-minutes.", "Of these, the runs added for a study of the band edges with spin–orbit coupling (methods run: r²SCAN+SOC) used 7.5 vCPU-minutes.", "A calculation may also rest on runs that weren't added for it."]}}